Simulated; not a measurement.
{"formula": "SrVN2", "space_group": "P2_1/c", "property": "band gap", "method": {"name": "HSE06, without phonons or spin–orbit coupling, but for the values that name the coupling", "program": "dft", "known_error": "In our tests on 150 semiconductors to which it gave 1 to 4 eV, HSE06 missed the measured gap by 0.3 eV on average, and was up to about 1 eV too narrow in ionic ones."}, "notes": ["Coordinates of k are in the reciprocal axes of the conventional cell."], "structure": {"cell": {"a": 6.267, "b": 7.343, "c": 5.673, "beta": 113.61}, "sites": [["Sr", "4e", 0.1549, 0.0741, 0.3164], ["V", "4e", 0.38, 0.6438, 0.4295], ["N", "4e", 0.239, 0.7305, 0.1027], ["N", "4e", 0.2898, 0.0972, 0.9217]], "relaxed_in": "r²SCAN", "starting_structure": "a calculated one from the Alexandria database"}, "values": {"band_gap_eV": 1.46, "gap_type": "indirect, but nearly direct", "valence_top_at": "zone-boundary point k = (0.5, 0.5, −0.5)", "conduction_bottom_at": "Γ", "least_direct_gap_eV": 1.48, "least_direct_gap_at": "Γ", "band_gap_with_spin_orbit_eV": 1.46}, "ground_state": {"method": "r²SCAN", "program": "dft", "energy_above_hull_meV_per_atom": 77, "band_gap_eV": 0.46, "magnetic_order": "none"}, "notes_on_the_results": {"notes": ["Spin–orbit coupling doesn't change the gap in r²SCAN on this structure, and so is taken not to change HSE06's."]}, "run_times": {"this_property": ["HSE06 single point with band energies (16 atoms, 72 k-points, bands at 8 k-points): 34 s on 16 vCPUs (AMD EPYC).", "r²SCAN+SOC single point with band energies (16 atoms, 72 k-points, with a search for the band edges over many further k-points): 15 s on 16 vCPUs (AMD EPYC).", "Together these used 13 vCPU-minutes.", "Of these, the runs added for a study of the band edges with spin–orbit coupling (methods run: r²SCAN+SOC) used 4.0 vCPU-minutes.", "A calculation may also rest on runs that weren't added for it."]}}